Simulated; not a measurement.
{"formula": "Pd6Zn2As", "space_group": "P4_2/mnm", "property": "optical response and colour of a metal", "method": {"name": "r²SCAN", "program": "dft", "known_error": "In our tests on 21 metals, its reflectance near 633 nm missed the measured one by 4 percentage points in the median, but by 19 to 28 in copper, TiN and AuAl₂, and in an earlier test by 38 in VN."}, "notes": ["The spectrum is that of independent particles, without local fields or spin–orbit coupling. The free electrons' damping isn't calculated, but taken as 0.1 eV. The transitions between bands are smeared by 0.1 eV, and their lifetimes, which would smooth peaks and dips, are left out.", "A reflectance is a flat surface's at normal incidence, and the colour is that of its mirror reflection in daylight. They and ε are means over polarisations. The film is free-standing and has that mean ε, and the sunlight is AM1.5G. The sphere is far smaller than the wavelength, and a value for a range is a mean over photon energy.", "The lowest plasmon is taken as the first energy at which ε₁ rises through zero with an ε₂ under 2, or under 5 if that zero is sharp."], "values": {"unscreened_plasma_energy_of_free_electrons_eV": 4.62, "least_unscreened_plasma_energy_over_polarisations_eV": 4.32, "polarisation_of_plasmon_and_onset": "none, as they are those of the mean ε", "lowest_plasmon_eV": null, "interband_onset_eV": null, "reflectance_percent": {"450 nm": 52, "550 nm": 57, "633 nm": 59, "650 nm": 60}, "permittivity_at_633_nm": {"ε1": -6.1, "ε2": 19}, "interband_ε2": {"0.5 eV": 89, "0.75 eV": 50, "1 eV": 27, "1.25 eV": 22, "1.5 eV": 21, "2 eV": 18, "3 eV": 11, "5 eV": 6.0}, "plasmonic_quality_−ε1/ε2_at_633_nm": 0.32, "colour_CIELAB": {"L*": 80, "a*": 0, "b*": 4, "C*": 4}, "sunlight_absorbed_by_an_opaque_piece_percent": 36, "daylight_through_a_10_nm_film_percent": 27, "width_of_hyperbolic_range_eV": 0.0, "absorption_of_a_small_sphere_in_water_um2_per_um3": {"400 to 700 nm": 19, "700 to 1350 nm": 5.6}, "mean_interband_ε2_from_800_to_2500_nm": 37}, "structure": {"cell": {"a": 7.974, "c": 4.134}, "sites": [["Pd", "4f", 0.3736, 0.3736, 0], ["Pd", "8i", 0.0254, 0.3217, 0], ["Zn", "4g", 0.2951, 0.7049, 0], ["As", "2a", 0, 0, 0]], "relaxed_in": "r²SCAN", "starting_structure": "a calculated one from the Alexandria database"}, "ground_state": {"method": "r²SCAN", "program": "dft", "energy_above_hull_meV_per_atom": 67, "magnetic_order": "none"}, "notes_on_the_results": {"notes": ["The free electrons' plasma energy is 4.62 eV (4.8 across c and 4.3 along c). The mean ε₁ first rises through zero at 4.80 eV, but with an ε₂ of 5.9 that is too damped to count as a plasmon. The mean ε has no plasmon up to 24 eV.", "The mean ε₂ of the transitions between bands is already over 1 at 0.3 eV, the lowest energy that is looked at, so no onset is given.", "At 633 nm, depending on the polarisation, it reflects 61% across c and 56% along c, a contrast of 6 points by the unrounded values.", "The absorption of a small sphere of it in water has no strong, clear peak between 0.5 and 5 eV, but rises to 65 μm² per μm³ by 5 eV. The sphere's plasmon needs ε₁ near −3.5 and a small ε₂.", "From 6.21 eV to 6.80 eV, ε₁ is negative for one polarisation and positive for another, and that is the widest of several such stretches. But to count as hyperbolic it has to be larger in size than ε₂ in both, and no such range is 0.05 eV wide. Within that stretch it comes nearest at 6.60 eV, where ε is −0.22 + 5.2i across c and 0.75 + 5.5i along c."]}, "run_times": {"this_property": ["r²SCAN single point with independent-particle optics (18 atoms, 224 k-points, 112-point k-mesh for the optics, 291 bands, k·p interpolation between the k-points): 6.3 min on 4 vCPUs (Intel Xeon)."]}}